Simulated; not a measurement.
{"formula": "Ca2MnGaO5", "space_group": "Ima2", "property": "vacancy", "of": {"defect": "Ga vacancy", "charge": 0}, "method": {"name": "r²SCAN+U (U = 1.7 eV on Mn) supercell, relaxed in a fixed cell", "program": "dft", "known_error": ""}, "notes": ["It is in a ferromagnetic supercell of 90 atoms that repeats every 11.3 Å.", "No start put an electron or a hole on a chosen atom, so a lower state in which one is trapped may have been missed.", "In the compound the chemical potential of Ga is at most its element's, and wherever it is lower, the vacancy costs less by as much.", "The remaining notes are on the crystal's structure and ground state.", "r²SCAN+U can choose the wrong magnetic order, or give one to a crystal that really has none."], "caution": "The crystal's structure or ground state is in some doubt; see the notes after the results.", "values": {"formation_energy_with_its_atom_put_in_its_element_eV": 5.14, "the_same_with_no_atom_moved_eV": 8.78, "element_as": "α-Ga (space group Cmce)", "change_of_net_moment_muB": -3.0}, "structure": {"cell": {"a": 14.937, "b": 5.555, "c": 5.318}, "sites": [["Ca", "8c", 0.1091, 0.0272, 0], ["Mn", "4a", 0, 0, 0.4882], ["Ga", "4b", 0.25, 0.5678, 0.031], ["O", "4b", 0.25, 0.6228, 0.3836], ["O", "8c", 0.0134, 0.7459, 0.2398], ["O", "8c", 0.1438, 0.0719, 0.4512]], "relaxed_in": "r²SCAN+U (U = 1.7 eV on Mn)", "starting_structure": "a calculated one from the Materials Project"}, "ground_state": {"method": "r²SCAN+U", "program": "dft", "energy_above_hull_meV_per_atom": 0, "magnetic_order": "ferromagnetic", "kind_of_order_is_decided_in_this_method": false}, "notes_on_the_results": {"notes": ["Relaxing moves the nearest atoms: 4 O by 0.15 to 0.98 Å outwards. The distances that shorten by 0.4 Å or more, to under 3.6 Å, are 2 Ca–O from 2.97 to 2.52 Å, 1 Ga–O from 3.46 to 2.19 Å, 1 Ga–Ga from 3.34 to 2.91 Å and 2 O–O from 3.58 to 2.89 Å.", "A learned potential (PET-OMat) gave DFT its first guess, and found no other low minimum by pushing the atoms around this vacancy. From the undistorted crystal, DFT reached the same energy.", "The remaining notes are on the crystal's structure and ground state.", "The gap depends on the magnetic order: on the k-points of the final runs in r²SCAN+U, an order with opposed spins at +12.6 meV per Mn has a gap of about 1.3 eV, where the given order has none.", "The crystal comes out as a metal with its U, which suits insulators: a U favours moments, and an order of charges or orbitals that would open a gap can be missed."]}, "run_times": {"this_property": ["The learned potential PET-OMat, relaxations of a supercell with a vacancy (89 atoms, 1 defect position): 1.8 min on 16 vCPUs (AMD EPYC).", "r²SCAN+U relaxation in a fixed cell, 3 runs (16 k-points, spin-polarised): from 2.2 min (90 atoms, 5 steps) to 4.9 min (89 atoms, 11 steps) on 16 vCPUs (AMD EPYC), summing to 9.5 min.", "r²SCAN+U single point, 3 runs (spin-polarised): from 73 s (18 atoms, 625 k-points) to 11 min (89 atoms, 5×5×5 k-mesh) on 16 vCPUs (AMD EPYC), summing to 14 min.", "r²SCAN+U single point (18 atoms, 80 k-points, spin-polarised): 48 s on 4 vCPUs (AMD EPYC).", "Together these used 6.9 vCPU-hours.", "Its runs, timed or not, include those on the perfect crystal, but not any shared ones behind its element's energy."]}}